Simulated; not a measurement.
{"formula": "MgZnIn14", "space_group": "P4/mmm", "property": "plasma frequency and Fermi velocity", "method": {"name": "r²SCAN", "program": "The DFT code and BoltzTraP2 26.3.1", "known_error": "In our tests on 28 metals, its plasma frequencies missed the measured ones by 13% in the median and were mostly too high, most of all in the magnets Fe and FeSn, at 1.7 and 2.6 times the measured."}, "notes": ["The sums over the Fermi surface are at 300 K, without spin–orbit coupling. The plasma frequency is Drude's, unscreened. All electrons are taken to have one mean free path λ, which isn't calculated. Correlations that make electrons heavier are left out."], "caution": "Some of these results are doubtful; see the notes after them.", "structure": {"cell": {"a": 6.551, "c": 9.352}, "sites": [["Mg", "1a", 0, 0, 0], ["Zn", "1c", 0.5, 0.5, 0], ["In", "1b", 0, 0, 0.5], ["In", "1d", 0.5, 0.5, 0.5], ["In", "2e", 0, 0.5, 0.5], ["In", "2f", 0, 0.5, 0], ["In", "8r", 0.2531, 0.2531, 0.239]], "relaxed_in": "r²SCAN", "starting_structure": "a calculated one from the Alexandria database"}, "values": {"plasma_frequency_eV": 7.68, "rms_fermi_velocity_1e5_m_per_s": 12.2, "resistivity_times_mean_free_path_1e-16_ohm_m2": 10.9, "lowest_plasma_frequency_eV": 7.54, "highest_plasma_frequency_eV": 7.74, "resistivity_times_mean_free_path_along_best_axis_1e-16_ohm_m2": 10.8, "resistivity_times_mean_free_path_along_worst_axis_1e-16_ohm_m2": 11.1}, "ground_state": {"method": "r²SCAN", "program": "dft", "energy_above_hull_meV_per_atom": 51, "magnetic_order": "none"}, "notes_on_the_results": {"notes": ["The plasma frequency is 7.74 eV in the ab plane and 7.54 along c, with a root mean square of 7.68. On their own k-mesh, these sums have 0.38 states per eV and atom at the Fermi level.", "The resistivity times λ is 10.8 × 10⁻¹⁶ Ω m² in the ab plane and 11.1 along c, with a harmonic mean of 10.9.", "A check of the slopes at some points suggests that the interpolation makes the plasma frequency about 4% too low.", "The remaining notes are on the crystal's structure and ground state.", "The crystal's relaxation began in space group Cmmm with 16 atoms in the primitive cell, and ended within 0.03 Å of the higher symmetry of space group P4/mmm."]}, "run_times": {"this_property": ["r²SCAN single point with band energies, 26 runs (16 atoms, 108 k-points): from 16 s (bands at 228 k-points) to 2.9 min (bands at 1,108 k-points) on 16 vCPUs, summing to 38 min.", "BoltzTraP2, band interpolation and Boltzmann transport, 5 runs (16 atoms, 13 bands): from 7 s (42 irreducible k-points) to 27 s (1,590 irreducible k-points) on 4 vCPUs (AMD EPYC), summing to 86 s.", "BoltzTraP2, band interpolation and Boltzmann transport, 2 runs (16 atoms, 13 bands): 84 s (4,431 irreducible k-points) and 11 min (12,644 irreducible k-points) on 32 vCPUs.", "Together these used 17 vCPU-hours."]}}